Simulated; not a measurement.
{"formula": "SrHgCl6", "space_group": "P-1", "property": "orbital make-up of the electronic states", "method": {"name": "r²SCAN+rVV10, with Löwdin's projections of the states", "program": "our DFT code", "known_error": "In our tests on 61 crystals, our DFT code and VASP agreed within 0.05 eV on a centre and 1 point on a share nine times in ten, but another choice of orbitals often changes a share by 10 to 60% of itself, and typically moves a centre by 0.1 eV, or by 0.3 for an early metal's d and 0.7 for a metal's p."}, "notes": ["Our DFT code projects the states on free atoms' orbitals, made orthogonal by Löwdin's method, and our own script averages over energy, so counts and shares are approximate.", "A shell's centre is the mean energy of the middle 80% of its filled states, over all its element's atoms, and its marks are the means around their 10% and 90% points. Its count includes its share of the bonds, so a formally empty shell has one too.", "Energies are from the valence-band top, and states are counted down to −17 eV. A shell may have gaps between its marks, so its centre is a mean and needn't be a level. Weight in a distant band can pull a mark far out, and the centre too.", "The shares of the highest filled and the lowest empty state are means over any states that are degenerate with them. Those within 0.3 eV can differ, since a flatter band nearby can outweigh that state.", "The rest of the states lies in shells that aren't named, such as most elements' outer s, or in no orbital, as between the atoms. Most metals' empty p shells aren't projected on, so their neighbours' counts and shares take in part of that weight.", "The empty d shell of Sr is projected on for the shares, and not for the counts.", "The d shell of Sr is wide enough to take in part of the neighbours' states, so its weight in the filled states can be too high.", "These states are calculated without spin–orbit coupling, which would split Hg 5d.", "The remaining notes are on the crystal's structure and ground state.", "The gap of a halide in r²SCAN+rVV10 is typically 25 to 35% too narrow, by our tests."], "caution": "The crystal's structure or ground state is in some doubt; see the notes after the results.", "structure": {"cell": {"a": 4.214, "b": 6.032, "c": 9.403, "alpha": 70.83, "beta": 90.84, "gamma": 87.58}, "sites": [["Sr", "1a", 0, 0, 0], ["Hg", "1f", 0.5, 0, 0.5], ["Cl", "2i", 0.0507, 0.5562, 0.8817], ["Cl", "2i", 0.1472, 0.6925, 0.5803], ["Cl", "2i", 0.508, 0.9085, 0.2128]], "relaxed_in": "r²SCAN+rVV10", "starting_structure": "a calculated one from the Alexandria database"}, "values": {"filled_shells": {"Hg 5d": {"electrons_per_atom": 9.9, "centre_eV": -5.17, "lower_mark_eV": -6.0, "upper_mark_eV": -3.7}, "Cl 3p": {"electrons_per_atom": 5.4, "centre_eV": -1.74, "lower_mark_eV": -4.5, "upper_mark_eV": -0.5}}, "shares_within_0.3_eV_of_the_valence_band_top_percent": {"Cl 3p": 87, "Hg 5d": 9, "Sr 4d": 1, "the rest": 3}, "shares_within_0.3_eV_of_the_conduction_band_bottom_percent": {"Cl 3p": 93, "the rest": 7}, "shares_of_the_highest_filled_state_percent": {"Cl 3p": 85, "Hg 5d": 11, "the rest": 4}, "shares_of_the_lowest_empty_state_percent": {"Cl 3p": 87, "the rest": 13}}, "ground_state": {"method": "r²SCAN+rVV10", "program": "our DFT code", "energy_above_hull_meV_per_atom": 94, "magnetic_order": "none"}, "notes_on_the_results": {"notes": ["The remaining notes are on the crystal's structure and ground state.", "Started from a learned potential's guess instead, DFT relaxes the crystal into another form, with space group P2/m and 29.27 Å³ per atom, which is 22 meV per atom lower, and which the energy above the hull doesn't count."]}, "run_times": {"this_property": ["Our DFT code, r²SCAN+rVV10 single point with density of states, 2 runs (8 atoms, 90 k-points, 910-point k-mesh for the density of states): 12 to 22 s each on 16 vCPUs.", "Of these, the runs added for the analysis of the shells (methods run: r²SCAN+rVV10) used 5.9 vCPU-minutes.", "Of these, the runs added for the analysis of the band edges (methods run: r²SCAN+rVV10) used 3.2 vCPU-minutes.", "A calculation may also rest on runs that weren't added for it."]}}